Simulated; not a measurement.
{"formula": "YOF", "space_group": "P4/nmm", "property": "phonon spectrum", "method": {"name": "harmonic phonons by finite displacements in r²SCAN", "program": "Our DFT code for the forces and phonopy 4.13 for the interpolation, with our own scripts for the force constants and sums", "known_error": "In our tests of r²SCAN, 11 of 136 crystals with a measured structure had an imaginary mode, and in 7 crystals whose lowest mode was at 20i to 73i cm⁻¹, VASP's lay within 9 cm⁻¹ of it."}, "notes": ["The force constants are from frozen waves at 10 distinct wavevectors, on a superlattice that is at least 15 Å across.", "The LO–TO splitting is from Born charges and ε∞ found by perturbation theory in our DFT code with r²SCAN.", "The optical frequencies at Γ are without the shift of the longitudinal modes.", "The zone's boundary is listed only where a wave doubles the cell.", "The dispersion's lines are in the reciprocal axes of the conventional cell, and run from Γ up to the wave that doubles the primitive cell. A point with * is interpolated, which is least sure for the lowest branches, and can make a real mode imaginary. At ζ = 0 the longitudinal modes have their shift for that direction.", "A negative frequency is an imaginary one.", "The remaining notes are on the crystal's structure and ground state.", "A crystal with this formula and space group has been made, but this one began from another, predicted structure, and needn't have the same arrangement of atoms.", "The gap in r²SCAN is typically 20 to 30% too narrow, by our tests."], "caution": "Some of these results are doubtful; see the notes after them.", "values": {"has_imaginary_modes": true, "most_imaginary_frequency_cm-1": -158, "most_imaginary_at": "M", "highest_frequency_cm-1": 645, "optical_frequencies_at_gamma_cm-1": [-93, -93, 123, 123, 215, 215, 271, 351, 372, 375, 414, 414, 532, 556, 556], "highest_longitudinal_frequency_at_gamma_cm-1": 626, "frequencies_at_zone_boundary_cm-1": {"M": [-158, -158, 174, 174, 175, 175, 191, 191, 311, 311, 360, 360, 367, 367, 383, 383, 645, 645], "A": [-119, -119, 32, 32, 166, 166, 251, 251, 281, 281, 365, 365, 373, 373, 383, 383, 641, 641], "Z": [-101, -101, -38, -38, 161, 168, 168, 182, 182, 206, 355, 373, 417, 417, 498, 556, 556, 602], "X": [70, 70, 96, 96, 146, 146, 180, 180, 260, 260, 359, 359, 423, 423, 492, 492, 585, 585], "R": [89, 89, 113, 113, 128, 128, 129, 129, 261, 261, 362, 362, 440, 440, 493, 493, 578, 578]}, "dispersion_cm-1": {"(ζ, 0, 0)": {"ζ = 0": [-93, 0, 0, 0, 90, 123, 123, 215, 215, 271, 351, 372, 375, 414, 532, 556, 556, 626], "ζ = 1/8*": [-82, -13, 38, 51, 103, 122, 138, 211, 220, 268, 351, 372, 375, 421, 516, 552, 565, 623], "ζ = 1/4*": [-39, 34, 59, 75, 118, 150, 158, 197, 236, 258, 352, 367, 382, 439, 487, 539, 574, 613], "ζ = 3/8*": [62, 63, 68, 110, 111, 169, 175, 183, 252, 255, 356, 362, 398, 454, 464, 518, 578, 599], "ζ = 1/2": [70, 70, 96, 96, 146, 146, 180, 180, 260, 260, 359, 359, 423, 423, 492, 492, 585, 585]}, "(ζ, ζ, 0)": {"ζ = 0": [-93, 0, 0, 0, 90, 123, 123, 215, 215, 271, 351, 372, 375, 414, 532, 556, 556, 626], "ζ = 1/8*": [-109, 5, 54, 59, 135, 137, 150, 201, 230, 265, 351, 372, 372, 411, 505, 537, 578, 629], "ζ = 1/4": [-131, 70, 83, 106, 113, 154, 186, 238, 253, 266, 353, 362, 370, 405, 456, 485, 608, 634], "ζ = 3/8*": [-149, -116, 131, 136, 156, 169, 193, 224, 295, 299, 354, 356, 368, 393, 401, 418, 634, 641], "ζ = 1/2": [-158, -158, 174, 174, 175, 175, 191, 191, 311, 311, 360, 360, 367, 367, 383, 383, 645, 645]}, "(0, 0, ζ)": {"ζ = 0": [-93, -93, 0, 0, 0, 123, 123, 215, 215, 271, 372, 375, 414, 414, 474, 556, 556, 603], "ζ = 1/8*": [-95, -95, -20, -20, 45, 128, 128, 213, 213, 267, 371, 372, 415, 415, 478, 556, 556, 603], "ζ = 1/4*": [-98, -98, -31, -31, 90, 141, 141, 205, 205, 252, 363, 372, 415, 415, 487, 556, 556, 602], "ζ = 3/8*": [-101, -101, -36, -36, 133, 156, 156, 193, 193, 227, 357, 373, 416, 416, 495, 556, 556, 602], "ζ = 1/2": [-101, -101, -38, -38, 161, 168, 168, 182, 182, 206, 355, 373, 417, 417, 498, 556, 556, 602]}}, "density_of_states": {"bin_width_cm-1": 40, "percent_of_modes": [1, 7, 7, 9, 8, 7, 8, 1, 6, 11, 7, 4, 3, 2, 4, 6, 0], "percent_imaginary": 7.5}, "mean_frequency_cm-1": null, "zero_point_energy_meV_per_atom": null, "vibrational_entropy_J_per_K_mol_atoms": null, "isochoric_heat_capacity_J_per_K_mol_atoms": null}, "structure": {"origin_choice": 2, "cell": {"a": 3.866, "c": 5.495}, "sites": [["Y", "2c", 0.25, 0.25, 0.1971], ["O", "2a", 0.75, 0.25, 0], ["F", "2c", 0.25, 0.25, 0.5988]], "relaxed_in": "r²SCAN", "starting_structure": "a guess, made by putting other elements into a known structure and scaling its cell"}, "ground_state": {"method": "r²SCAN", "program": "our DFT code", "energy_above_hull_meV_per_atom": 114, "magnetic_order": "none"}, "notes_on_the_results": {"notes": ["There are imaginary modes at 8 of the 10 wavevectors that were calculated. The lowest calculated mode is 158i cm⁻¹ at M. It has 81% of its kinetic energy on F and 12% on Y, and moves the atoms mostly perpendicular to c. F moves furthest. So the crystal would distort at 0 K, unless zero-point motion prevents it. Heat can make such a structure stable, which harmonic phonons can't show.", "The sums over the modes don't count as values, since they need every mode to be real. With every imaginary mode, which is 7.5% of all, taken as a real one of the same size, the sums over the zone give a mean frequency of 289 cm⁻¹, a zero-point energy of 53.7 meV per atom, and at 298 K an entropy of 25.3 and a heat capacity of 20.6 J/(K·mol of atoms). The lowest gap in the spectrum runs from 311 to 345 cm⁻¹.", "The remaining notes are on the crystal's structure and ground state.", "The crystal lies 114 meV per atom above another structure of this formula, a measured one (COD 2106385) in space group R-3m."]}, "run_times": {"this_property": ["Our DFT code, r²SCAN single point, 20 runs: from 6 s (6 atoms, 256 k-points) to 18 s (12 atoms, 128 k-points) on 4 vCPUs (AMD EPYC), summing to 4.7 min.", "Our DFT code, r²SCAN single point, 17 runs (24 atoms, 64 k-points): 13 to 28 s each on 16 vCPUs, summing to 4.6 min.", "Our DFT code, r²SCAN DFPT permittivity and Born charges with their ground state (6 atoms, 108 k-points, further k-points of its own for the field's response): 6 s on 4 vCPUs (AMD EPYC).", "phonopy, phonon spectrum and thermal properties from given force constants (6 atoms): 2 s on 4 vCPUs (Intel Xeon).", "phonopy, phonon density of states from given force constants (6 atoms): 1 s on 4 vCPUs (Intel Xeon).", "phonopy, phonon dispersion from given force constants (6 atoms): 1 s on 4 vCPUs (Intel Xeon).", "Together these used 93 vCPU-minutes."]}}